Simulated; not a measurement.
{"formula": "Pu2TcPt3Si4", "space_group": "P-4m2", "property": "relaxed structure and formation energy", "method": {"name": "r²SCAN", "program": "dft", "known_error": "On compounds of Pa to Cm in our tests, with or without rVV10, it missed over 50 measured formation enthalpies by 0.07 to 0.08 eV per atom and 147 volumes by 2.2% on average."}, "notes": ["A learned potential took the relaxation's first steps, and DFT finished it. No distortion of lower symmetry was looked for, except any that an order of spins or orbitals brings, so the crystal may be unstable against one.", "The values with spin–orbit coupling rest on a further run, with no atom moved and the spins started along c. All the others leave it out. With Pa to Cm we haven't tested the coupling's effect on the formation energy against measurement, and it can differ much between functionals and between programs.", "The hull is built from a list of measured and predicted phases of these elements, in the same method. Most of those were relaxed by a learned potential and then loosely by DFT, which in a few left the potential's cell as it was.", "In our tests the cohesive energies of 22 transition metals missed by 0.4 eV per atom on average, and a compound carries its elements' errors in proportion.", "In our tests the cohesive energies of Th to Cm missed by up to 1 eV per atom.", "The density takes Tc's mass number as 98.", "The density takes Pu's mass number as 244.", "The states at the Fermi level are averaged over about 0.1 eV.", "A label such as Pt1 counts that element's sites, in the structure's order.", "Our list of phases has no other structure of this formula, so none was compared.", "A partly filled 5f shell has several states in r²SCAN, and a calculation can end in one that is up to 0.1 eV per atom above the lowest, with another gap and another ranking of the magnetic orders. In our tests, r²SCAN's volumes for metals with moments on plutonium ran from 6% too small to 10% too large.", "The moments on plutonium are the spins alone, without the orbital moment, which opposes the spin and is usually as large or larger. The real moments on plutonium, and their order, may be quite different, and in many such metals they vanish. With five 5f electrons plutonium's real moment is about 1 μB at most, and with six it is zero, so a larger spin here doesn't mean a larger real moment.", "DFT can miss strong correlation in the 5f bands of plutonium, so the real states at the Fermi level may be quite different.", "r²SCAN can give a metal moments that are too large, or that the real one lacks, and can choose the wrong order."], "caution": "Some of these results are doubtful; see the notes after them.", "values": {"formation_energy_eV_per_atom": -0.988, "energy_above_hull_meV_per_atom": 0, "cohesive_energy_eV_per_atom": 5.83, "band_gap_eV": 0.0, "states_at_fermi_level_per_eV_per_atom": 0.51, "unenhanced_sommerfeld_coefficient_mJ_per_K2_per_mol_of_atoms": 1.19, "density_g_per_cm3": 12.28, "volume_Å3_per_atom": 17.35, "magnetic_order": "antiferromagnetic", "kind_of_order_is_decided_in_this_method": true, "net_moment_μB_per_formula_unit": 0.0, "formation_energy_with_spin_orbit_eV_per_atom": -0.978, "band_gap_with_spin_orbit_eV": 0.0, "states_at_fermi_level_with_spin_orbit_per_eV_per_atom": 0.74, "dimensions_of_bonding": 3, "is_polar": false, "nearest_neighbours_Å": {"Pt–Si": 2.42, "Tc–Si": 2.45, "Pu–Si": 3.21}, "neighbours": {"Pu": "8 Si (4 at 3.21 and 4 at 3.22 Å), 6 Pt (4 at 3.22 and 2 at 3.24 Å) and 2 Tc at 3.24 Å [1 more Si at 3.71 Å]", "Tc": "4 Si at 2.45 Å, 4 Pt at 2.98 Å and 4 Pu at 3.24 Å", "Pt1": "4 Si at 2.45 Å, 4 Tc at 2.98 Å and 4 Pu at 3.24 Å", "Pt2": "5 Si (4 at 2.42 and 1 at 2.44 Å) and 4 Pu at 3.22 Å", "Si1 and Si2": "4 Pt at 2.42 Å, 4 Si at 2.98 Å and 4 Pu at 3.21 Å", "Si3": "3 Pt (1 at 2.44 and 2 at 2.45 Å), 2 Tc at 2.45 Å and 4 Pu at 3.22 Å [1 more Pu at 3.71 Å]"}, "shortest_distances_of_other_pairs_Å": {"Pt–Pt": 3.82}, "lowest_mixture_of_other_formulas": [{"formula": "PuPt2Si2", "space_group": "P4/nmm", "share_of_atoms": 0.5, "formation_energy_eV_per_atom": -1.047, "structure_is_from": "the Materials Project"}, {"formula": "PuPtSi", "space_group": "Imm2", "share_of_atoms": 0.3, "formation_energy_eV_per_atom": -1.051, "structure_is_by_analogy": true}, {"formula": "TcSi", "space_group": "P2_13", "share_of_atoms": 0.2, "formation_energy_eV_per_atom": -0.523, "structure_is_from": "the Materials Project"}], "energy_above_that_mixture_meV_per_atom": -45}, "structure": {"cell": {"a": 4.216, "c": 9.764}, "sites": [["Pu", "2g", 0, 0.5, 0.2523], ["Tc", "1a", 0, 0, 0], ["Pt", "1b", 0.5, 0.5, 0], ["Pt", "2g", 0, 0.5, 0.6226], ["Si", "1c", 0.5, 0.5, 0.5], ["Si", "1d", 0, 0, 0.5], ["Si", "2g", 0, 0.5, 0.8728]], "relaxed_in": "r²SCAN", "before_relaxation": {"source": "a calculated one from the Alexandria database", "space_group": "P-4m2", "cell": {"a": 4.209, "c": 9.848}, "sites": [["Pu", "2g", 0, 0.5, 0.2523], ["Tc", "1a", 0, 0, 0], ["Pt", "1b", 0.5, 0.5, 0], ["Pt", "2g", 0, 0.5, 0.6246], ["Si", "1c", 0.5, 0.5, 0.5], ["Si", "1d", 0, 0, 0.5], ["Si", "2g", 0, 0.5, 0.8712]]}}, "notes_on_the_results": {"notes": ["The formation energy is relative to distorted δ-Pu (not its usual form, antiferromagnetic in r²SCAN, unlike the real metal), hcp Tc, fcc Pt and diamond Si.", "The relaxed crystal is itself among the listed phases, one from Alexandria.", "Technetium and plutonium have no stable isotopes, so this crystal is radioactive.", "Spin–orbit coupling's change in the states at the Fermi level is so large that it may come from a sharp peak in the density of states, and is then unreliable."]}, "run_times": {"relaxation_and_ground_state": ["The learned potential PET-OMat, first guess at the structure, which DFT may not use (10 atoms): 11 s on 4 vCPUs (AMD EPYC).", "r²SCAN single point, 6 runs (spin-polarised): from 18 s (10 atoms, 64 k-points) to 79 s (20 atoms, 98 k-points, light settings) on 4 vCPUs (AMD EPYC), summing to 4.3 min.", "r²SCAN single point, 11 runs (spin-polarised): from 55 s (10 atoms, 576 k-points) to 5.6 min (40 atoms, 54 k-points, light settings) on 16 vCPUs, summing to 25 min.", "r²SCAN relaxation, 6 runs (spin-polarised): from 52 s (10 atoms, 256 k-points, 7 steps) to 37 min (40 atoms, 64 k-points, 8 steps) on 16 vCPUs, summing to 66 min.", "r²SCAN single point with band energies (40 atoms, 144 k-points, bands at 58 k-points, spin-polarised): 13 min on 16 vCPUs (Intel Xeon).", "r²SCAN single point with density of states (40 atoms, 32 k-points, 256-point k-mesh for the density of states, spin-polarised): 2.5 min on 16 vCPUs (Intel Xeon).", "r²SCAN+SOC single point with density of states (40 atoms, 32 k-points, 256-point k-mesh for the density of states): 52 min on 16 vCPUs (Intel Xeon).", "Together these used 42 vCPU-hours."]}}